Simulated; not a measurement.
{"fragment": "Ni(acac)2", "formula": "NiC10H14O4", "covered_by": "CH3*, 4 in the cell, or 2.4 a nm²", "abbreviations": {"acac": "acetylacetonate, C5H7O2"}, "face": "NiAl(110)", "about": "Part of a network of reactions for the thermal atomic layer deposition of NiAl on itself. The slab was cut from the crystal at rev-vdW-DF2's lattice (a = 2.881 Å), and is 6.2 Å thick, with its lowest 50% of atoms held and Al and Ni outermost. In rev-vdW-DF2 it had the lowest surface energy of 8 endings of 5 low-index faces that aren't polar, each in its smallest cell, at chemical potentials midway between those of the film's equilibria with its two neighbouring solids. In rev-vdW-DF2's tests of this slab with Cl, CO and an adatom, a finer k-mesh than the energies' moved an energy of adsorption by up to 0.02 eV (1.2%), a wider cell (where the site was the same) by 0.01 eV (1.1%), and more held layers by 0.04 eV (2.9%), where the percentages are of those energies' mean size.", "method": "Plane-wave PAW DFT in our DFT code. rev-vdW-DF2 made the structures and vibrations, from starts that learned potentials proposed, and r²SCAN+rVV10, optB88-vdW and RPBE are single points on those structures. optB88-vdW is close kin to rev-vdW-DF2, so their agreement shows little. RPBE has no dispersion, so it binds large fragments too weakly, to the slab and to each other. A star marks what is adsorbed. Energies are electronic, with no zero-point energy unless they say so. PET-MAD ran with D3 dispersion. The slab is Al56Ni56, with its lowest 56 atoms held, in a cell of 1.64 nm² by 25 Å, with a dipole correction. Its k-mesh is 2×2 shifted for structures and 3×3 for energies, which are extrapolated from a Gaussian smearing of 0.2 eV. Each energy had a search for lower electronic states. rev-vdW-DF2's also tested for a magnet, and the other methods have spin only where it found one. In a bond or a structure the slab's atoms are marked (s) and the layer's (l), and z is from the slab's highest atom under the layer alone. Atoms count as bonded within 1.22 times the sum of their covalent radii plus 0.1 Å, and hollows of different stacking aren't told apart. Wavenumbers are with the slab held still, so by the reduced mass the stretch of a bond to one of its atoms is too low, by up to about half where that atom is much the lighter. The layer is held still too, so the stretch of a heavy atom's bond to one of its light atoms can be several times too low. The layer's copies are spectators, and whatever the equation names is added to them. Every structure has that same count, which stay whole on the slab but are arranged anew, and its energy is taken against the layer alone, as its own search arranged it, which needn't be the lowest way. What is added can squeeze the spectators into the rest of a small cell, which can cost more than on a wide face at this coverage. Only a metal atom that is added, bare or in a complex, may bond to spectators, and not if one of its ligands is their like. Any other bond to one counts as another species, and so as another step. Whether such a layer would form, or last at a process's temperature, isn't tested here.", "the_layer_alone_in_rev-vdW-DF2": {"copies_by_their_bonds": {"C to 1 Al": 2, "C to 1 Al and 1 Ni": 2}}, "known_errors": ["Against 9 binding energies of H, O and small molecules on Ru, Rh and Ir, derived from measurements, the mean absolute error was 0.33 eV (29% of the mean size) in rev-vdW-DF2, 0.49 (43%) in r²SCAN+rVV10, 0.33 (29%) in optB88-vdW and 0.29 (25%) in RPBE. In rev-vdW-DF2, all of them were too strong. RPBE's error is mostly that of NH₃ and two alkanes, which it binds too weakly or not at all. In rev-vdW-DF2, 7 differences between them of over 0.2 eV (0.61 on average) were 25% off, and 100% had the right sign. So rev-vdW-DF2 missed our pass mark (0.2 eV and 25%, with differences under 50% off and 85% right in sign). Trends between faces are barely tested. No measured case had a halogen, a precursor or a large ligand, or was on Mo or a compound.", "In all 26 whole reactions that were checked against tabulated enthalpies (of metal halides, carbonyls and RuO₄), all four methods put the way from the gaseous precursor to the film too far uphill, by a mean 1.6 to 1.9 eV a molecule (47% to 57% of the mean size). Their spread doesn't show this error, and how it's shared among the steps is unknown.", "That check is of clean faces. Among spectators only two values were checked, water's binding among O on Ru and CO's barrier to burning among O on Rh (with 0.44 of a layer, against the measured 0.5), and the mean absolute error was 0.18 eV (20% of the mean size) in rev-vdW-DF2, 0.33 (37%) in r²SCAN+rVV10, 0.18 (21%) in optB88-vdW and 0.27 (30%) in RPBE. These are too few for a pass.", "A lower arrangement may exist. A fragment that is no step's reactant has seldom had such a start.", "Of 161 random states and tops on covered faces, a search twice as long from another seed found one lower by over 0.1 eV for 29 (18%), by 1.12 eV at most, and only a higher one for 25. It found one for 1 of the 2 that had none.", "In 14 random cases with no spin in the narrower cells, VASP's r²SCAN+rVV10 gave the saddles' heights over their two ends within 0.008 eV of this program's on average (1.0% of their mean size), and 0.04 eV at worst."], "search": "The learned potential PET-MAD relaxed 56 starts, and then 32 changes to the lowest. The starts brought the free molecule down onto the layer or into a hole in it, or took its poses from the clean face, so a lower form may lie behind a barrier. Another learned potential relaxed the lowest again. DFT relaxed 5 of the proposed structures.", "reaction": "Ni(acac)2(g) → Ni(acac)2*", "its_energy_eV": {"covered": {"rev-vdW-DF2": -1.79, "r²SCAN+rVV10": -2.37, "optB88-vdW": -2.06, "RPBE": 0.38, "range": "2.75 eV, 167% of their mean size (0.58 eV without RPBE)", "signs": "differ, but only by RPBE's"}, "clean": {"rev-vdW-DF2": -1.77, "r²SCAN+rVV10": -2.35, "optB88-vdW": -2.03, "RPBE": 0.06}}, "rise_from_the_clean_face_eV": {"rev-vdW-DF2": -0.02, "r²SCAN+rVV10": -0.02, "optB88-vdW": -0.03, "RPBE": 0.32, "range": "0.35 eV, of values near zero (0.01 eV without RPBE)", "signs": "too near zero to tell"}, "in_rev-vdW-DF2": {"bonded": "Ni to 2 Al and 2 Ni; O to 1 Al (×2)", "bonded_on_the_clean_face": "Ni to 2 Al and 2 Ni; O to 1 Al (×2)", "bonds_to_the_slab_Å": {"Ni1–Ni(s)": [2.56, 2.56], "Ni1–Al(s)": [2.68, 2.69], "O15–Al(s)": [1.92], "O21–Al(s)": [1.92]}, "own_bonds_Å": {"C2–C6": 1.5, "Ni1–O7": 2.02, "C6–O7": 1.26, "C6–C8": 1.43, "C8–C10": 1.38, "C10–C11": 1.49, "Ni1–O15": 2.06, "C10–O15": 1.32, "C16–C20": 1.49, "Ni1–O21": 2.06, "C20–O21": 1.32, "C20–C22": 1.38, "C22–C24": 1.43, "C24–C25": 1.5, "Ni1–O29": 2.02, "C24–O29": 1.26}, "bader_charge_e": -0.99, "bader_charges_e": {"Ni1": 0.69, "C2": -0.0, "C6": 0.84, "O7": -1.13, "C8": -0.06, "C10": 0.64, "C11": 0.0, "O15": -1.29, "C16": 0.0, "C20": 0.64, "O21": -1.29, "C22": -0.06, "C24": 0.84, "C25": -0.0, "O29": -1.13}, "work_function_eV": {"the_layer_alone": 4.51, "with_it": 3.78}, "moment_of_the_cell_μB": 1.21, "to_the_nearest_spectators_Å": ["O29–H(l) 2.55", "O7–H(l) 2.59", "H14–H(l) 2.67"], "structure_Å": "Ni1 0.00 0.00 1.76; C2 3.01 2.29 3.79; H3 3.54 1.44 4.23; H4 3.58 2.63 2.91; H5 2.97 3.12 4.51; C6 1.65 1.87 3.31; O7 1.53 0.69 2.88; C8 0.58 2.83 3.37; H9 0.76 3.72 3.97; C10 -0.67 2.72 2.79; C11 -1.73 3.74 3.09; H12 -1.40 4.47 3.83; H13 -2.00 4.26 2.15; H14 -2.64 3.23 3.45; O15 -1.03 1.77 1.94; C16 1.73 -3.73 3.09; H17 2.63 -3.22 3.47; H18 1.40 -4.48 3.82; H19 2.02 -4.25 2.15; C20 0.68 -2.72 2.79; O21 1.03 -1.78 1.94; C22 -0.57 -2.83 3.37; H23 -0.75 -3.72 3.96; C24 -1.64 -1.87 3.32; C25 -3.00 -2.29 3.80; H26 -3.57 -2.64 2.92; H27 -2.96 -3.12 4.53; H28 -3.53 -1.43 4.24; O29 -1.52 -0.70 2.88; Al(s) -1.16 1.70 0.02; Al(s) 1.14 -1.69 0.02; Ni(s) 1.16 0.81 -0.37; Ni(s) -1.16 -0.80 -0.38; H(l) -3.63 0.41 1.99; H(l) 3.67 -0.46 2.01; H(l) -5.08 3.88 2.58"}, "run_times": ["a search for a fragment's layers with the learned potential PET-MAD (208 atoms): 7,229 s on 16 vCPUs (AMD EPYC).", "anneals by molecular dynamics, and relaxations with a learned potential, and not DFT (128 atoms): 159 s on one shared H100.", "relaxations with a learned potential, and not DFT, 2 runs (128 to 157 atoms): 1 to 4 s each on one shared H100.", "rev-vdW-DF2 relaxation of a slab in our DFT code, 9 runs (128 to 157 atoms): 137 to 1,210 s each on 16 vCPUs (AMD EPYC, Intel Xeon).", "rev-vdW-DF2 single point on a slab in our DFT code, with a search for lower electronic states, 3 runs (128 atoms): 202 to 323 s each on 16 vCPUs (AMD EPYC, Intel Xeon).", "a search for a fragment's poses with the learned potential PET-MAD (141 atoms): 1,424 s on 16 vCPUs (AMD EPYC).", "a search for a fragment's poses among spectators with the learned potential PET-MAD (157 atoms): 868 s on 16 vCPUs (Intel Xeon).", "r²SCAN+rVV10 single point on a slab in our DFT code, with a search for lower electronic states (128 atoms): 273 s on 16 vCPUs (AMD EPYC).", "optB88-vdW single point on a slab in our DFT code, with a search for lower electronic states (128 atoms): 210 s on 16 vCPUs (Intel Xeon).", "RPBE single point on a slab in our DFT code, with a search for lower electronic states (128 atoms): 206 s on 16 vCPUs (Intel Xeon).", "rev-vdW-DF2 single point on a slab in our DFT code, with a search for lower electronic states (157 atoms): 195 s on 32 vCPUs (AMD EPYC).", "rev-vdW-DF2 force constants of an adsorbate by finite differences in our DFT code, 5 runs (157 atoms): 1,869 to 3,887 s each on 16 vCPUs (AMD EPYC, Intel Xeon).", "r²SCAN+rVV10 single point on a slab in our DFT code, with a search for lower electronic states (157 atoms): 267 s on 32 vCPUs (AMD EPYC).", "optB88-vdW single point on a slab in our DFT code, with a search for lower electronic states (157 atoms): 188 s on 32 vCPUs (AMD EPYC).", "RPBE single point on a slab in our DFT code, with a search for lower electronic states (157 atoms): 138 s on 32 vCPUs (AMD EPYC)."]}